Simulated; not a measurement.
{"formula": "Li2TaNbO6", "space_group": "P4mm", "property": "dielectric response", "method": {"name": "r²SCAN perturbation theory, at 0 K", "program": "dft", "known_error": "In our tests against measurements, in r²SCAN, electronic permittivities under 5, in transition metals' compounds, were typically 10% off (4 crystals), and static ones from 20 to 40 were 16% off (20, mostly measured at room temperature)."}, "notes": ["The indices and the reflectance, at normal incidence, hold well below the gap and above the vibrations, and the polarisability is by Clausius and Mossotti's relation. A single permittivity is a mean over directions, and the single index and the reflectance follow from the mean electronic permittivity. The principal indices are listed lowest first, and the birefringence is their spread.", "Tensors have x along a and y in the plane of a and b, and a Born tensor is that of the atom at its site's listed position, with a row for each direction of the field. An element's sites are numbered in the structure's order.", "The listed frequencies are harmonic, at Γ and transverse, with each degenerate set given once. Stability away from Γ wasn't calculated.", "The static permittivity is for a cell that keeps its shape, so it leaves out any part from a piezoelectric strain.", "The values leave out spin–orbit coupling.", "The remaining notes are on the crystal's structure and ground state.", "The gap in r²SCAN is typically 20 to 30% too narrow, by our tests."], "structure": {"cell": {"a": 5.526, "c": 4.07}, "sites": [["Li", "2c", 0.5, 0, 0], ["Ta", "1a", 0, 0, 0.2643], ["Nb", "1b", 0.5, 0.5, 0.2705], ["O", "1a", 0, 0, 0.7101], ["O", "1b", 0.5, 0.5, 0.7084], ["O", "4d", 0.25, 0.25, 0.1854]], "relaxed_in": "r²SCAN", "starting_structure": "a calculated one from the Alexandria database"}, "values": {"static_permittivity": 30.6, "electronic_permittivity": 4.18, "ionic_permittivity": 26.5, "refractive_index": 2.04, "principal_refractive_indices": [1.976, 2.077, 2.077], "birefringence": 0.101, "reflectance_below_the_gap": 0.118, "electronic_polarisability_Å3_per_formula_unit": 15.3, "static_permittivity_tensor": [[40.2, 0, 0], [0, 40.2, 0], [0, 0, 11.6]], "electronic_permittivity_tensor": [[4.31, 0, 0], [0, 4.31, 0], [0, 0, 3.91]], "born_charges_e": [{"site": "Li", "mean": 1.08, "tensor": [[1.06, 0, 0], [0, 1.12, 0], [0, 0, 1.05]]}, {"site": "Ta", "mean": 7.14, "tensor": [[7.59, 0, 0], [0, 7.59, 0], [0, 0, 6.23]]}, {"site": "Nb", "mean": 6.95, "tensor": [[7.41, 0, 0], [0, 7.41, 0], [0, 0, 6.04]]}, {"site": "O1", "mean": -2.42, "tensor": [[-1.26, 0, 0], [0, -1.26, 0], [0, 0, -4.74]]}, {"site": "O2", "mean": -2.28, "tensor": [[-1.11, 0, 0], [0, -1.11, 0], [0, 0, -4.62]]}, {"site": "O3", "mean": -2.89, "tensor": [[-3.7, -2.03, -0.02], [-2.03, -3.7, -0.02], [-0.03, -0.03, -1.25]]}], "infrared_active_frequencies_cm-1": [147, 187, 203, 221, 236, 241, 307, 313, 352, 460, 595, 715, 755, 915], "permittivity_that_each_adds": [0.01, 17.5, 1.9, 2.1, 0.66, 0.1, 0.0, 0.22, 1.29, 0.01, 2.07, 0.17, 0.44, 0.0], "other_optical_frequencies_cm-1": [53, 218, 277, 471, 608], "highest_polar_longitudinal_frequency_cm-1": 938}, "ground_state": {"method": "r²SCAN", "program": "dft", "energy_above_hull_meV_per_atom": 91, "magnetic_order": "none"}, "notes_on_the_results": {"notes": ["Of the 26.5 that the ions add to the mean permittivity, 17.5 comes from the vibration at 187 cm⁻¹ (kinetic energy 73% O and 25% Ta). The polar vibrations' mean frequency, weighted by what each adds and taken over inverse squares, is 206 cm⁻¹.", "The lowest optical vibration's kinetic energy is 100% O, and the highest one's 100% O."]}, "run_times": {"this_property": ["r²SCAN DFPT Γ-point phonons, permittivity and Born charges with their ground state (10 atoms, 175 k-points, 175-point k-mesh for the density and further k-points of its own for the field's response): 22 s on 16 vCPUs (AMD EPYC)."]}}